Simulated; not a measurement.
{"formula": "BaMgF4", "space_group": "Cmcm", "property": "point defect", "of": {"defect": "F vacancy", "site": ["F", "8f", 0, 0.1869, 0.0114]}, "method": {"name": "r²SCAN supercell at one k-point, searched from several starting structures in PBEsol, corrected for its size, and set against HSE06's band edges", "program": "VASP 6.6.1, with our DFT code for the band edges and the permittivity, and pydefect 0.10.1 for the correction", "known_error": "Seven anion vacancies' levels were 0.6 eV from measured ones on average; formation energies were 0.5 eV off for Schottky and Frenkel pairs, nearly all in halides, and a like calculation of neutral oxygen vacancies was 0.8 eV off."}, "notes": ["The remaining notes are on the crystal's structure and ground state.", "A real form can lie above another if it is made at high pressure or temperature. DFT can also misrank two forms, as r²SCAN puts rutile above anatase, and hcp Co above bcc.", "The gap of a halide in r²SCAN is typically 25 to 35% too narrow, by our tests."], "caution": "Some of these results are doubtful; see the notes after them.", "structure": {"cell": {"a": 4.153, "b": 14.263, "c": 5.751}, "sites": [["Ba", "4c", 0, 0.3563, 0.25], ["Mg", "4c", 0, 0.0914, 0.25], ["F", "4a", 0, 0, 0], ["F", "4c", 0, 0.5843, 0.25], ["F", "8f", 0, 0.1869, 0.0114]], "relaxed_in": "r²SCAN", "starting_structure": "a calculated one from the Materials Project"}, "values": {"stable_charges": null, "transition_levels": null, "formation_energy_with_fermi_level_at_valence_band_top_eV": null, "formation_energy_with_fermi_level_in_mid_gap_eV": null}, "ground_state": {"method": "r²SCAN", "program": "our DFT code", "energy_above_hull_meV_per_atom": 12, "magnetic_order": "none"}, "notes_on_the_results": {"notes": ["By its imaginary polar vibration the perfect crystal would distort at 0 K, and these numbers are for the undistorted form.", "Charges from +1 to −1 were calculated, in a supercell of 72 atoms whose images lie 11.1 Å apart. There, at one mean-value k-point, away from Γ, VASP relaxed six defect structures with PBEsol, and then, with r²SCAN, the best at each charge that the defect held. A relaxation stops, often at its first step in the second functional, once it is predicted to gain under 4 meV more in the first or 8 meV in the second, and that gain is counted. One that runs out of steps may have up to 50 meV left. The size correction (after Kumagai and Oba) uses a static permittivity taken as 10 to 28 by axis. In our DFT code's perturbation theory with r²SCAN a polar vibration is imaginary, at 72i cm⁻¹, so the crystal has no static permittivity of its own, and that vibration is taken as real and very soft. Of two sites it is on the one that is lowest at a charge of +1, by 0.69 eV in PBEsol. Its other charges were started only there, and on another site its levels may differ.", "The band edges are HSE06's, by our DFT code, 9.4 eV apart. Aligned by the mean electrostatic potential, HSE06's valence-band top lies 1.05 eV below r²SCAN's, and its conduction-band bottom 0.25 eV above r²SCAN's, whose gap is 8.11 eV with the supercell's settings. Unless it is said below, a deep level stays put while those edges move, so its depth changes by that edge's shift.", "The defect's levels aren't settled, since at a charge of −1 the whole cell rearranged. Started from the same rearrangement, the perfect supercell falls by 0.69 eV in PBEsol, so at the search's rough settings the crystal itself isn't stable.", "The study goes on without counting those runs of the defect, so none of the numbers below is settled. That leaves no calculated state at a charge of −1, though one there may be stable. It may lie far lower, so any formation energy below may be far too high, and any charge beyond those that were calculated is a guess. Started from the distortion around one of the defect's states, the perfect supercell falls by 0.35 eV in PBEsol, and each state's energy may hold a gain of that kind. As the Fermi level rises through the gap, the defect's charge goes from +1 to 0. (+1/0) lies 7.67 eV above the valence-band top and 1.74 eV below the conduction-band bottom.", "At a charge of +1, its nearest Mg (at first 1.93 Å away) moves about 0.1 Å outwards. At a charge of 0, with one unpaired electron and 72% of the atoms' spin on one Mg and three Ba, its nearest Mg (at first 1.93 Å away) moves about 0.05 Å inwards.", "Formation energy, not settled: −1.90 eV with the Fermi level in mid-gap (−6.61 eV at the valence-band top and 1.06 eV at the conduction-band bottom), under the conditions of growth that favour the defect most, with a chemical potential, counted from the element at 0 K, of −5.79 eV for F, in equilibrium with elemental Mg, solid BaF₂ from the Materials Project and solid Ba₂Mg₃F₁₀ from the Materials Project. Under the conditions that favour it least, it costs 4.70 eV more. Where the energy is below zero, the defect would form until it had moved the Fermi level. These energies put the crystal 12 meV per atom above its competing phases of other formulas, which is within the functional's error, so it is taken as level with them, which narrows the chemical potentials' range or fixes them.", "At a charge of 0 the defect can capture a hole from the valence-band top, which frees 7.67 eV. Its luminescence isn't settled, since its levels aren't, so these numbers are only for information. The atoms then move, by 6.7 amu^½ Å in mass-weighted distance, and give 2.00 eV to phonons, so the emission peaks at 5.67 eV. Of that relaxation, 0.74 eV is the correction for the cell's size, mostly for the ions' polarisation beyond it. The motion and its forces are only those within the cell. By the forces that set off that motion, the phonons' mean energy is 38 meV, and so the Huang–Rhys factor is 53. That makes the band 0.65 eV wide at half its height in the cold, and 0.82 eV at 300 K. The two states' parabolas cross 4.0 eV up, which is the classical barrier to capture without light. Any error in HSE06's gap passes into these energies.", "At a charge of −1 at least one starting structure didn't settle, or rearranged the whole cell, and is left out. It didn't settle on every site, so a lower one may have been missed.", "These further numbers aren't settled. A state at a charge of −1 isn't counted, since the whole cell rearranged. If it is counted, then by r²SCAN's own states, at +1, 0 and −1, (0/−1) lies 1.28 eV below the conduction-band bottom. A rearranged cell's energy may include the 0.69 eV that the perfect supercell gains too.", "The remaining notes are on the crystal's structure and ground state.", "Another structure of this formula, a measured one (COD 2104451) in space group Cmc2_1, lies 8 meV per atom below the crystal."]}, "run_times": {"this_property": ["Our DFT code, r²SCAN single point (12 atoms, 48 k-points): 8 s on 4 vCPUs (AMD EPYC).", "Our DFT code, HSE06 single point with band energies (12 atoms, 36 k-points, bands at 1 k-point): 27 s on 16 vCPUs (AMD EPYC).", "Our DFT code, r²SCAN single point with band energies (12 atoms, 135 k-points, bands at 4 k-points): 8 s on 4 vCPUs (AMD EPYC).", "Our DFT code, r²SCAN DFPT Γ-point phonons, permittivity and Born charges with their ground state (12 atoms, 48 k-points, further k-points of its own for the field's response): 20 s on 16 vCPUs (AMD EPYC).", "pydefect, finite-size charge corrections, 8 runs: 2 to 3 s each on 4 vCPUs (AMD EPYC), summing to 17 s.", "Its runs, timed or not, include those on the perfect crystal, and any on an element, but not those behind its hull of competing phases."]}}